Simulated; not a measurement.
{"material": "Rh₂Ge on GaAs(110)", "family": "semiconductors under one contact", "design": {"semiconductor": "GaAs", "face": "(110)", "contact": "Rh2Ge"}, "name": "Rh₂Ge on GaAs(110)", "semiconductor": "GaAs", "semiconductor_face": "(110)", "contact": "Rh2Ge", "contact_structure": "Co₂Si type", "contact_space_group": "Pnma", "spin": "none, so any magnetic order is left out", "terminating_element": null, "segregated_element": null, "method": "Periodic cells of alternating semiconductor and contact, each with two interfaces and its own orientation of the contact, which takes the strain. The learned potential PET-MAD chose each cell's endings and arrangement. Our DFT code then relaxed all but the semiconductor's middle in r²SCAN (PAW, 480 eV). A barrier joins r²SCAN's Fermi level to the bulk's HSE06 band edges through the electrostatic potential in that middle, with spin–orbit coupling in the valence edge. It and the interface energy are means of the cell's two interfaces. The interface energy is against the bulk semiconductor and the strained contact, whose strain energy is the learned potential's, at the chemical potentials given, which are in the middle of any range that is left free, and against the pure element for any added atoms. That with no reservoir has each cell at the potentials that favour it least, of those that the two crystals allow. A relaxation has settled once its forces are under 0.12 eV/Å and the next step promises under 0.03 eV, or once they are under 0.35 eV/Å and two steps have gained under 0.03 eV.", "check_against_measurements": {"summary": "The calculated electron barriers were compared with 84 published values, for cleanly laid metals and a few silicides on 16 semiconductors, and their difference between two semiconductors under one contact was 0.42 eV off (root mean square), or 0.38 eV without two partly finished cases. Diamond, SiC, GaN and ZnO were then set aside, as their barriers had been 0.6 to 1.2 eV off in separate checks of changing the contact, and on the other eleven it was 0.30 eV off, against 0.58 eV for predicting none, with barriers that were 0.16 eV too low on average, and nearly 0.4 eV on ZnS, ZnTe and CdTe. The difference between two contacts on one III–V crystal was worse than predicting none, and so was that between two nitrides or other such compounds on Si or Ge. On Ge, counting a later comparison, six of the seven contacts that were calculated under 0.35 eV measure 0.49 to 0.60. The ordered alloys, InAs, GaSb, AlSb, AlP, BP, BAs, BeTe, CdSe, the polar faces of CdS, compound contacts on any of these but Si and Ge, hole barriers, interface energies and the effect of changing the face are unchecked.", "properties": {"electron barrier": {"bar": "missed, with an error in a change of 0.42 eV, against a bar of 0.40 and 1.50 for predicting no change, once two partly finished cases are counted", "least_change_taken_as_resolved": "0.45 eV"}}, "failed": {"a barrier's change between two contacts on one III–V crystal": "an error in a change of 0.22 eV, against a bar of 0.40 and 0.17 for predicting no change", "a barrier's change between two nitrides or other such compounds on Si or Ge": "an error in a change of 0.36 eV, against a bar of 0.40 and 0.26 for predicting no change"}}, "notes": ["arsenic's chemical potential is against its layers as r²SCAN relaxed them, which lie much further apart than in grey arsenic", "every interface is clean and at 0 K; the search lets the outer 3 to 4 Å of each crystal mix, which for a reactive metal can take up most or all of the contact, as that may be only 11 Å thick", "the search is short and can miss the lowest arrangement, and the barriers have no image lowering or band bending", "the k-mesh is shifted to leave out the zone's centre, so states at a band's very edge aren't sampled; a negative barrier means that the Fermi level lies in the band, and its size is rough", "VASP supplied the band edges' small steps from the k-mesh to the true extrema, and the spin–orbit shift"], "caution": "Some of these results are doubtful; see the notes after them.", "electron_barrier_eV": 0.57, "hole_barrier_eV": 0.66, "hse06_band_gap_eV": 1.23, "interface_energy_J_per_m2": 0.62, "interface_energy_with_no_reservoir_J_per_m2": 0.72, "values_are": "means over the cells", "cells_without_a_result": 0, "barrier_standard_error_eV": 0.13, "barrier_standard_error_is": "from the difference between a cell's two interfaces", "chemical_potentials_against_the_elements_eV": {"Ga": -0.45, "As": -0.45, "Rh": -0.35, "Ge": -0.7}, "cells": [{"contact_face": "(001)", "contact_strains_percent": [3.3, -0.0], "area_angstrom2": 45.5, "formula": "As26Ga24Ge20Rh40", "electron_barrier_eV": 0.59, "hole_barrier_eV": 0.64, "interface_energy_J_per_m2": 0.56, "rough_electron_barriers_at_the_semiconductors_upper_and_lower_faces_from_the_field_in_its_middle_eV": [0.85, 0.33], "k_mesh": [4, 4, 1], "largest_force_eV_per_angstrom": 0.051, "relaxation_settled": true, "thickest_mixed_layer_angstrom": 0.0, "contact_atoms": 60, "contact_atoms_over_3.6_angstrom_from_the_semiconductors": 44, "structure_from_the_learned_potential": {"lattice_angstrom": [[4.01, 5.671, 0.0], [-4.01, 5.671, 0.0], [1.987, -2.277, 43.782]], "species": ["Rh", "Rh", "Ge", "Ge", "Rh", "Rh", "Ge", "Ge", "Rh", "Rh", "Rh", "Rh", "Ga", "Ga", "As", "As", "As", "As", "Ga", "Ga", "Ga", "Ga", "As", "As", "Ga", "As", "Ga", "As", "Ga", "As", "Ga", "As", "Ga", "As", "Ga", "As", "Ga", "As", "Ga", "As", "Ga", "As", "Ga", "As", "Ga", "As", "Ga", "As", "Ga", "As", "Ga", "As", "As", "As", "Ga", "Ga", "Ga", "Ga", "As", "As", "As", "As", "Rh", "Rh", "Ge", "Ge", "Rh", "Rh", "Rh", "Rh", "Ge", "Ge", "Rh", "Rh", "Rh", "Rh", "Ge", "Ge", "Rh", "Rh", "Rh", "Rh", "Ge", "Ge", "Rh", "Rh", "Rh", "Rh", "Ge", "Ge", "Rh", "Rh", "Rh", "Rh", "Ge", "Ge", "Rh", "Rh", "Rh", "Rh", "Ge", "Ge", "Rh", "Rh", "Rh", "Rh", "Ge", "Ge", "Rh", "Rh"], "cartesian_positions_angstrom": [[0.007, 10.645, -16.093], [0.007, 4.974, -16.093], [2.012, 3.548, -15.57], [-1.998, 3.55, -15.568], [2.013, 6.865, -15.16], [-1.996, 6.864, -15.16], [0.006, 0.388, -13.917], [0.008, 6.058, -13.917], [0.007, 2.766, -13.847], [0.008, 8.437, -13.847], [2.014, 4.659, -13.356], [-1.996, 4.662, -13.354], [-1.997, 7.822, -12.499], [2.013, 7.83, -12.494], [0.012, 4.336, -11.949], [0.009, 10.006, -11.949], [-2.0, 7.077, -10.114], [2.01, 7.077, -10.112], [0.004, 5.69, -9.886], [0.005, 11.361, -9.886], [-2.002, 8.482, -8.049], [2.008, 8.482, -8.049], [0.003, 4.213, -7.98], [0.003, 9.884, -7.979], [0.0, 0.0, -6.015], [-2.005, 7.088, -6.015], [0.0, 5.671, -6.015], [2.005, 7.088, -6.015], [2.005, 2.835, -4.01], [0.0, 9.924, -4.01], [-2.005, 2.835, -4.01], [0.0, 4.253, -4.01], [-4.01, 5.671, -2.005], [-2.005, 7.088, -2.005], [0.0, 5.671, -2.005], [2.005, 7.088, -2.005], [2.005, 2.835, 0.0], [0.0, 9.924, 0.0], [-2.005, 2.835, 0.0], [0.0, 4.253, 0.0], [0.0, 0.0, 2.005], [-2.005, 7.088, 2.005], [0.0, 5.671, 2.005], [2.005, 7.088, 2.005], [-2.005, 8.506, 4.01], [0.0, 9.924, 4.01], [-2.005, 2.835, 4.01], [0.0, 4.253, 4.01], [0.0, 0.0, 6.015], [-2.005, 7.088, 6.015], [0.0, 5.671, 6.015], [2.005, 7.088, 6.015], [-0.002, 4.226, 7.968], [-0.001, 9.896, 7.967], [2.003, 8.466, 8.084], [-2.006, 8.466, 8.085], [-0.002, 5.712, 9.886], [-0.002, 11.383, 9.886], [2.005, 7.108, 10.208], [-2.006, 7.109, 10.209], [-0.005, 3.917, 11.571], [-0.005, 9.587, 11.571], [-2.01, 8.366, 12.355], [2.0, 8.364, 12.355], [-0.006, 7.008, 13.403], [-0.008, 1.338, 13.403], [-0.003, 4.541, 13.778], [-0.002, 10.211, 13.778], [-2.011, 6.389, 14.648], [1.998, 6.385, 14.649], [2.002, 3.866, 14.982], [-2.008, 3.872, 14.987], [-0.006, 2.432, 15.688], [-0.004, 8.103, 15.688], [-0.006, 10.969, 16.453], [-0.008, 5.298, 16.453], [-2.013, 6.71, 17.119], [1.997, 6.708, 17.118], [-2.012, 3.503, 17.404], [1.998, 3.505, 17.401], [-0.009, 1.715, 18.448], [-0.008, 7.386, 18.448], [-0.008, 9.848, 18.715], [-0.007, 4.177, 18.715], [-2.014, 5.613, 19.402], [1.996, 5.613, 19.401], [1.996, 8.449, 20.167], [-2.013, 8.449, 20.166], [-0.009, 1.341, 20.866], [-0.009, 7.011, 20.865], [-0.008, 10.215, 21.135], [-0.008, 4.545, 21.135], [-2.015, 6.344, 22.169], [1.995, 6.344, 22.169], [-2.013, 3.877, 22.446], [1.997, 3.877, 22.446], [-0.009, 2.448, 23.128], [-0.009, 8.119, 23.128], [-0.009, 10.936, 23.897], [-0.01, 5.265, 23.897], [-2.015, 6.704, 24.594], [1.995, 6.704, 24.594], [-2.015, 3.514, 24.883], [1.995, 3.514, 24.883], [-0.011, 1.717, 25.852], [-0.011, 7.388, 25.851], [-0.011, 9.842, 26.183], [-0.011, 4.171, 26.183], [-2.017, 5.614, 26.89], [1.992, 5.614, 26.889]]}, "structure_relaxed_in_r2scan": {"lattice_angstrom": [[4.01, 5.671, 0.0], [-4.01, 5.671, 0.0], [1.989, -2.299, 43.777]], "species": ["Rh", "Rh", "Ge", "Ge", "Rh", "Rh", "Ge", "Ge", "Rh", "Rh", "Rh", "Rh", "Ga", "Ga", "As", "As", "As", "As", "Ga", "Ga", "Ga", "Ga", "As", "As", "Ga", "As", "Ga", "As", "Ga", "As", "Ga", "As", "Ga", "As", "Ga", "As", "Ga", "As", "Ga", "As", "Ga", "As", "Ga", "As", "Ga", "As", "Ga", "As", "Ga", "As", "Ga", "As", "As", "As", "Ga", "Ga", "Ga", "Ga", "As", "As", "As", "As", "Rh", "Rh", "Ge", "Ge", "Rh", "Rh", "Rh", "Rh", "Ge", "Ge", "Rh", "Rh", "Rh", "Rh", "Ge", "Ge", "Rh", "Rh", "Rh", "Rh", "Ge", "Ge", "Rh", "Rh", "Rh", "Rh", "Ge", "Ge", "Rh", "Rh", "Rh", "Rh", "Ge", "Ge", "Rh", "Rh", "Rh", "Rh", "Ge", "Ge", "Rh", "Rh", "Rh", "Rh", "Ge", "Ge", "Rh", "Rh"], "cartesian_positions_angstrom": [[0.009, 10.693, -16.122], [0.009, 5.022, -16.122], [2.014, 3.542, -15.577], [-1.996, 3.542, -15.577], [2.014, 6.84, -15.165], [-1.996, 6.84, -15.165], [0.008, 0.356, -13.919], [0.009, 6.026, -13.919], [0.008, 2.754, -13.846], [0.009, 8.425, -13.846], [2.014, 4.62, -13.318], [-1.996, 4.622, -13.318], [-1.996, 7.754, -12.538], [2.013, 7.758, -12.536], [0.009, 4.336, -11.939], [0.008, 10.007, -11.939], [-2.0, 7.09, -10.107], [2.009, 7.09, -10.107], [0.004, 5.699, -9.872], [0.004, 11.37, -9.873], [-2.003, 8.488, -8.052], [2.007, 8.488, -8.051], [0.002, 4.225, -7.969], [0.002, 9.895, -7.97], [0.0, 0.0, -6.015], [-2.005, 7.088, -6.015], [0.0, 5.671, -6.015], [2.005, 7.088, -6.015], [2.005, 2.835, -4.01], [0.0, 9.924, -4.01], [-2.005, 2.835, -4.01], [0.0, 4.253, -4.01], [-4.01, 5.671, -2.005], [-2.005, 7.088, -2.005], [0.0, 5.671, -2.005], [2.005, 7.088, -2.005], [2.005, 2.835, 0.0], [0.0, 9.924, 0.0], [-2.005, 2.835, 0.0], [0.0, 4.253, 0.0], [0.0, 0.0, 2.005], [-2.005, 7.088, 2.005], [0.0, 5.671, 2.005], [2.005, 7.088, 2.005], [-2.005, 8.506, 4.01], [0.0, 9.924, 4.01], [-2.005, 2.835, 4.01], [0.0, 4.253, 4.01], [0.0, 0.0, 6.015], [-2.005, 7.088, 6.015], [0.0, 5.671, 6.015], [2.005, 7.088, 6.015], [-0.002, 4.231, 7.952], [-0.002, 9.902, 7.952], [2.003, 8.47, 8.091], [-2.007, 8.47, 8.091], [-0.002, 5.719, 9.884], [-0.002, 11.39, 9.884], [2.002, 7.119, 10.197], [-2.007, 7.119, 10.197], [-0.004, 3.913, 11.556], [-0.004, 9.584, 11.556], [-2.009, 8.383, 12.388], [2.001, 8.382, 12.388], [-0.004, 6.992, 13.41], [-0.005, 1.322, 13.41], [-0.005, 4.519, 13.767], [-0.004, 10.19, 13.767], [-2.01, 6.375, 14.653], [2.0, 6.374, 14.653], [2.0, 3.88, 14.998], [-2.01, 3.881, 14.999], [-0.005, 2.427, 15.681], [-0.005, 8.097, 15.681], [-0.005, 10.954, 16.438], [-0.006, 5.284, 16.438], [-2.01, 6.692, 17.107], [1.999, 6.691, 17.106], [-2.01, 3.475, 17.415], [1.999, 3.475, 17.415], [-0.006, 1.714, 18.433], [-0.006, 7.384, 18.433], [-0.006, 9.852, 18.708], [-0.006, 4.182, 18.708], [-2.011, 5.626, 19.4], [1.999, 5.626, 19.4], [1.999, 8.451, 20.158], [-2.011, 8.451, 20.158], [-0.006, 1.344, 20.851], [-0.006, 7.014, 20.851], [-0.006, 10.221, 21.128], [-0.006, 4.55, 21.128], [-2.011, 6.33, 22.15], [1.998, 6.33, 22.15], [-2.011, 3.859, 22.44], [1.998, 3.859, 22.44], [-0.007, 2.431, 23.116], [-0.007, 8.102, 23.115], [-0.007, 10.928, 23.869], [-0.007, 5.257, 23.869], [-2.012, 6.692, 24.588], [1.998, 6.692, 24.588], [-2.012, 3.509, 24.874], [1.998, 3.509, 24.874], [-0.007, 1.706, 25.848], [-0.007, 7.377, 25.848], [-0.007, 9.846, 26.156], [-0.007, 4.175, 26.156], [-2.012, 5.62, 26.917], [1.998, 5.62, 26.917]]}}, {"contact_face": "(001)", "contact_strains_percent": [3.3, -0.0], "area_angstrom2": 68.2, "formula": "As39Ga39Ge30Rh61", "electron_barrier_eV": 0.55, "hole_barrier_eV": 0.68, "interface_energy_J_per_m2": 0.68, "k_mesh": [4, 4, 1], "largest_force_eV_per_angstrom": 0.089, "relaxation_settled": true, "thickest_mixed_layer_angstrom": 0.9, "contact_atoms": 91, "contact_atoms_over_3.6_angstrom_from_the_semiconductors": 63, "structure_from_the_learned_potential": {"lattice_angstrom": [[4.01, 5.671, 0.0], [-8.019, 5.671, 0.0], [0.264, -2.377, 44.827]], "species": ["Rh", "Rh", "Rh", "Ge", "Ge", "Ge", "Rh", "Rh", "Rh", "Ge", "Ge", "Ge", "Rh", "Rh", "Rh", "Rh", "Rh", "Rh", "Ga", "As", "Ga", "Ga", "As", "As", "As", "As", "Ga", "As", "Ga", "Ga", "Ga", "Ga", "Ga", "As", "As", "As", "Ga", "As", "Ga", "As", "Ga", "As", "Ga", "As", "Ga", "As", "Ga", "As", "Ga", "As", "Ga", "As", "Ga", "As", "Ga", "As", "Ga", "As", "Ga", "As", "Ga", "As", "Ga", "As", "Ga", "As", "Ga", "As", "Ga", "As", "Ga", "As", "Ga", "As", "Ga", "As", "Ga", "As", "As", "As", "As", "Ga", "Ga", "Ga", "Ga", "Ga", "Ga", "As", "As", "As", "As", "As", "Rh", "Ga", "Ga", "As", "Ga", "Rh", "Rh", "Rh", "Rh", "Ge", "Rh", "Ge", "Rh", "Ge", "Rh", "Rh", "Rh", "Ge", "Ge", "Ge", "Rh", "Rh", "Rh", "Rh", "Rh", "Rh", "Ge", "Ge", "Ge", "Rh", "Rh", "Rh", "Rh", "Rh", "Rh", "Ge", "Ge", "Ge", "Rh", "Rh", "Rh", "Rh", "Rh", "Rh", "Ge", "Ge", "Ge", "Rh", "Rh", "Rh", "Rh", "Rh", "Rh", "Ge", "Ge", "Ge", "Rh", "Rh", "Rh", "Rh", "Rh", "Rh", "Ge", "Ge", "Ge", "Rh", "Rh", "Rh", "Rh", "Rh", "Rh", "Ge", "Ge", "Ge", "Rh", "Rh", "Rh"], "cartesian_positions_angstrom": [[-2.678, 6.344, -16.457], [-1.321, 2.474, -16.347], [-3.981, 10.231, -16.337], [1.872, 5.807, -15.787], [-4.545, 7.906, -15.764], [-3.304, 3.89, -15.688], [-0.391, 5.043, -15.45], [-1.563, 8.805, -15.43], [-6.746, 7.122, -15.352], [-2.767, 10.612, -14.262], [-0.309, 2.909, -14.209], [-2.013, 6.646, -14.166], [-4.498, 5.748, -14.155], [0.332, 7.261, -13.884], [3.141, 6.311, -13.782], [1.773, 3.934, -13.738], [-3.613, 8.455, -13.495], [-2.166, 4.267, -13.444], [-5.737, 7.412, -12.654], [0.05, 5.201, -12.51], [-1.523, 8.309, -12.163], [-2.049, 2.152, -12.145], [-4.529, 10.245, -12.133], [-4.077, 4.562, -12.053], [-6.075, 7.037, -10.176], [-1.967, 7.135, -10.032], [0.008, 5.713, -10.008], [2.022, 7.093, -9.864], [-3.997, 5.768, -9.952], [-4.052, 11.295, -9.916], [-6.039, 8.456, -8.088], [-1.966, 8.506, -8.014], [-2.003, 2.906, -7.947], [0.019, 4.245, -8.05], [-4.005, 4.284, -8.008], [-4.014, 9.845, -7.988], [-4.01, 5.671, -6.015], [-2.005, 7.088, -6.015], [0.0, 0.0, -6.015], [-6.015, 7.088, -6.015], [0.0, 5.671, -6.015], [-2.005, 1.418, -6.015], [-2.005, 8.506, -4.01], [-4.01, 4.253, -4.01], [2.005, 2.835, -4.01], [-4.01, 9.924, -4.01], [-2.005, 2.835, -4.01], [0.0, 4.253, -4.01], [-4.01, 5.671, -2.005], [-2.005, 7.088, -2.005], [0.0, 0.0, -2.005], [-6.015, 7.088, -2.005], [0.0, 5.671, -2.005], [-2.005, 1.418, -2.005], [-2.005, 8.506, 0.0], [-4.01, 4.253, 0.0], [2.005, 2.835, 0.0], [-4.01, 9.924, 0.0], [-2.005, 2.835, 0.0], [0.0, 4.253, 0.0], [-4.01, 5.671, 2.005], [-2.005, 7.088, 2.005], [0.0, 0.0, 2.005], [-6.015, 7.088, 2.005], [0.0, 5.671, 2.005], [-2.005, 1.418, 2.005], [-2.005, 8.506, 4.01], [-4.01, 4.253, 4.01], [2.005, 2.835, 4.01], [-4.01, 9.924, 4.01], [-2.005, 2.835, 4.01], [0.0, 4.253, 4.01], [-4.01, 5.671, 6.015], [-2.005, 7.088, 6.015], [0.0, 0.0, 6.015], [-6.015, 7.088, 6.015], [0.0, 5.671, 6.015], [-2.005, 1.418, 6.015], [-3.987, 9.869, 7.954], [0.007, 4.246, 8.039], [-4.033, 4.282, 8.05], [-1.98, 8.497, 8.006], [-2.015, 2.862, 8.03], [-6.026, 8.492, 8.042], [-3.899, 11.342, 9.862], [-0.032, 5.66, 10.036], [-4.106, 5.725, 10.064], [2.059, 7.008, 9.977], [-2.049, 7.048, 9.986], [-6.043, 7.276, 10.202], [-4.218, 4.127, 11.964], [-3.988, 9.97, 11.989], [1.721, 3.451, 12.191], [-1.303, 2.045, 12.198], [-1.752, 7.896, 12.246], [-0.334, 4.847, 12.404], [-6.592, 6.857, 12.991], [-2.293, 3.908, 13.456], [-6.114, 4.631, 13.62], [3.039, 5.725, 13.696], [-3.76, 8.074, 13.682], [-3.926, 5.66, 14.15], [-1.259, 6.457, 14.197], [1.021, 7.305, 14.3], [-0.059, 2.639, 14.447], [2.2, 3.501, 14.534], [-5.618, 6.934, 15.476], [-4.248, 3.414, 15.454], [0.94, 5.221, 15.616], [-2.494, 8.287, 15.787], [-1.321, 4.372, 15.826], [0.125, 0.545, 15.887], [-3.208, 5.85, 16.486], [-4.566, 9.576, 16.501], [-1.93, 2.006, 16.51], [-5.998, 4.809, 17.227], [0.732, 2.9, 17.235], [-0.662, 6.811, 17.21], [-3.925, 3.452, 17.913], [-5.288, 7.192, 17.943], [1.363, 5.318, 17.996], [-2.983, 8.034, 18.228], [3.702, 6.121, 18.274], [-1.579, 4.27, 18.243], [-3.981, 5.539, 19.229], [-5.348, 9.311, 19.26], [1.342, 7.442, 19.25], [-2.999, 10.133, 19.527], [-0.319, 2.579, 19.524], [-1.653, 6.39, 19.511], [-0.973, 8.746, 20.216], [-6.317, 6.832, 20.223], [0.354, 4.96, 20.252], [-3.656, 7.782, 20.979], [3.016, 5.892, 20.999], [-2.323, 4.008, 20.98], [-4.339, 5.418, 21.666], [-5.679, 9.196, 21.685], [1.012, 7.317, 21.692], [-2.658, 10.266, 21.95], [0.012, 2.7, 21.945], [-1.317, 6.49, 21.942], [-0.287, 8.986, 22.996], [-5.638, 7.081, 22.98], [1.042, 5.194, 22.996], [-2.614, 8.157, 23.257], [0.055, 0.595, 23.27], [-1.289, 4.371, 23.249], [-3.294, 5.798, 23.938], [-4.628, 9.565, 23.942], [-1.963, 2.003, 23.965], [-5.986, 4.842, 24.72], [0.694, 2.941, 24.707], [-0.632, 6.73, 24.703], [-3.969, 3.425, 25.431], [-5.295, 7.217, 25.395], [1.376, 5.306, 25.42], [-2.946, 8.051, 25.694], [3.719, 6.118, 25.705], [-1.633, 4.257, 25.687], [-3.992, 5.567, 26.667], [-5.312, 9.323, 26.661], [1.319, 7.398, 26.721], [-2.988, 10.156, 27.038], [-0.363, 2.557, 26.953], [-1.65, 6.381, 26.977], [-0.977, 8.746, 27.738], [-6.307, 6.892, 27.698], [0.364, 4.911, 27.722]]}, "structure_relaxed_in_r2scan": {"lattice_angstrom": [[4.01, 5.671, 0.0], [-8.019, 5.671, 0.0], [0.264, -2.373, 44.824]], "species": ["Rh", "Rh", "Rh", "Ge", "Ge", "Ge", "Rh", "Rh", "Rh", "Ge", "Ge", "Ge", "Rh", "Rh", "Rh", "Rh", "Rh", "Rh", "Ga", "As", "Ga", "Ga", "As", "As", "As", "As", "Ga", "As", "Ga", "Ga", "Ga", "Ga", "Ga", "As", "As", "As", "Ga", "As", "Ga", "As", "Ga", "As", "Ga", "As", "Ga", "As", "Ga", "As", "Ga", "As", "Ga", "As", "Ga", "As", "Ga", "As", "Ga", "As", "Ga", "As", "Ga", "As", "Ga", "As", "Ga", "As", "Ga", "As", "Ga", "As", "Ga", "As", "Ga", "As", "Ga", "As", "Ga", "As", "As", "As", "As", "Ga", "Ga", "Ga", "Ga", "Ga", "Ga", "As", "As", "As", "As", "As", "Rh", "Ga", "Ga", "As", "Ga", "Rh", "Rh", "Rh", "Rh", "Ge", "Rh", "Ge", "Rh", "Ge", "Rh", "Rh", "Rh", "Ge", "Ge", "Ge", "Rh", "Rh", "Rh", "Rh", "Rh", "Rh", "Ge", "Ge", "Ge", "Rh", "Rh", "Rh", "Rh", "Rh", "Rh", "Ge", "Ge", "Ge", "Rh", "Rh", "Rh", "Rh", "Rh", "Rh", "Ge", "Ge", "Ge", "Rh", "Rh", "Rh", "Rh", "Rh", "Rh", "Ge", "Ge", "Ge", "Rh", "Rh", "Rh", "Rh", "Rh", "Rh", "Ge", "Ge", "Ge", "Rh", "Rh", "Rh", "Rh", "Rh", "Rh", "Ge", "Ge", "Ge", "Rh", "Rh", "Rh"], "cartesian_positions_angstrom": [[-2.668, 6.369, -16.45], [-1.282, 2.45, -16.358], [-3.98, 10.252, -16.338], [1.838, 5.795, -15.798], [-4.566, 7.919, -15.777], [-3.292, 3.864, -15.679], [-0.427, 4.993, -15.46], [-1.569, 8.823, -15.443], [-6.762, 7.122, -15.358], [-2.757, 10.623, -14.264], [-0.33, 2.89, -14.17], [-2.023, 6.659, -14.167], [-4.496, 5.772, -14.162], [0.316, 7.204, -13.899], [3.158, 6.28, -13.797], [1.744, 3.937, -13.698], [-3.603, 8.478, -13.508], [-2.184, 4.28, -13.422], [-5.712, 7.431, -12.636], [-0.006, 5.183, -12.475], [-1.506, 8.304, -12.151], [-2.084, 2.139, -12.163], [-4.525, 10.232, -12.114], [-4.108, 4.602, -12.042], [-6.073, 7.058, -10.146], [-1.953, 7.136, -9.997], [0.014, 5.701, -9.99], [2.018, 7.091, -9.867], [-3.993, 5.786, -9.944], [-4.047, 11.304, -9.914], [-6.036, 8.463, -8.076], [-1.965, 8.516, -8.005], [-2.007, 2.903, -7.956], [0.02, 4.242, -8.029], [-4.002, 4.293, -8.01], [-4.013, 9.856, -7.979], [-4.01, 5.671, -6.015], [-2.005, 7.088, -6.015], [0.0, 0.0, -6.015], [-6.015, 7.088, -6.015], [0.0, 5.671, -6.015], [-2.005, 1.418, -6.015], [-2.005, 8.506, -4.01], [-4.01, 4.253, -4.01], [2.005, 2.835, -4.01], [-4.01, 9.924, -4.01], [-2.005, 2.835, -4.01], [0.0, 4.253, -4.01], [-4.01, 5.671, -2.005], [-2.005, 7.088, -2.005], [0.0, 0.0, -2.005], [-6.015, 7.088, -2.005], [0.0, 5.671, -2.005], [-2.005, 1.418, -2.005], [-2.005, 8.506, 0.0], [-4.01, 4.253, 0.0], [2.005, 2.835, 0.0], [-4.01, 9.924, 0.0], [-2.005, 2.835, 0.0], [0.0, 4.253, 0.0], [-4.01, 5.671, 2.005], [-2.005, 7.088, 2.005], [0.0, 0.0, 2.005], [-6.015, 7.088, 2.005], [0.0, 5.671, 2.005], [-2.005, 1.418, 2.005], [-2.005, 8.506, 4.01], [-4.01, 4.253, 4.01], [2.005, 2.835, 4.01], [-4.01, 9.924, 4.01], [-2.005, 2.835, 4.01], [0.0, 4.253, 4.01], [-4.01, 5.671, 6.015], [-2.005, 7.088, 6.015], [0.0, 0.0, 6.015], [-6.015, 7.088, 6.015], [0.0, 5.671, 6.015], [-2.005, 1.418, 6.015], [-3.982, 9.873, 7.949], [0.008, 4.246, 8.026], [-4.029, 4.294, 8.052], [-1.973, 8.502, 8.004], [-2.016, 2.862, 8.026], [-6.02, 8.498, 8.042], [-3.89, 11.33, 9.866], [-0.01, 5.652, 10.035], [-4.12, 5.742, 10.071], [2.071, 7.008, 9.949], [-2.042, 7.035, 9.97], [-6.055, 7.295, 10.202], [-4.235, 4.138, 11.953], [-3.994, 9.976, 11.967], [1.67, 3.445, 12.126], [-1.309, 2.082, 12.178], [-1.719, 7.877, 12.247], [-0.349, 4.819, 12.403], [-6.66, 6.848, 12.991], [-2.309, 3.908, 13.456], [-6.104, 4.632, 13.614], [3.02, 5.758, 13.647], [-3.746, 8.028, 13.658], [-3.919, 5.653, 14.179], [-1.229, 6.469, 14.236], [1.035, 7.308, 14.292], [-0.037, 2.677, 14.456], [2.236, 3.511, 14.488], [-5.638, 6.946, 15.472], [-4.256, 3.405, 15.453], [1.001, 5.229, 15.644], [-2.505, 8.264, 15.791], [-1.283, 4.401, 15.834], [0.109, 0.547, 15.872], [-3.247, 5.806, 16.497], [-4.575, 9.568, 16.504], [-1.919, 2.031, 16.491], [-6.008, 4.81, 17.211], [0.745, 2.908, 17.252], [-0.656, 6.81, 17.217], [-3.929, 3.456, 17.91], [-5.289, 7.177, 17.942], [1.372, 5.321, 18.016], [-2.984, 8.031, 18.218], [3.715, 6.133, 18.264], [-1.576, 4.269, 18.244], [-3.963, 5.536, 19.23], [-5.327, 9.302, 19.251], [1.363, 7.454, 19.24], [-2.991, 10.134, 19.524], [-0.307, 2.581, 19.532], [-1.643, 6.389, 19.517], [-0.97, 8.742, 20.219], [-6.311, 6.824, 20.231], [0.36, 4.957, 20.258], [-3.631, 7.786, 20.975], [3.033, 5.899, 20.992], [-2.304, 4.01, 20.992], [-4.332, 5.42, 21.658], [-5.662, 9.201, 21.673], [1.026, 7.323, 21.681], [-2.648, 10.266, 21.958], [0.03, 2.702, 21.961], [-1.297, 6.488, 21.956], [-0.3, 8.98, 22.976], [-5.65, 7.083, 22.962], [1.039, 5.197, 22.982], [-2.622, 8.149, 23.264], [0.044, 0.589, 23.273], [-1.288, 4.367, 23.258], [-3.309, 5.794, 23.927], [-4.641, 9.561, 23.946], [-1.979, 2.004, 23.963], [-5.99, 4.847, 24.704], [0.688, 2.948, 24.695], [-0.632, 6.723, 24.695], [-3.982, 3.419, 25.416], [-5.292, 7.212, 25.384], [1.366, 5.31, 25.422], [-2.945, 8.047, 25.702], [3.705, 6.126, 25.706], [-1.652, 4.251, 25.688], [-3.99, 5.558, 26.66], [-5.317, 9.316, 26.65], [1.308, 7.409, 26.73], [-2.991, 10.155, 27.022], [-0.368, 2.564, 26.945], [-1.646, 6.375, 26.975], [-0.972, 8.764, 27.733], [-6.306, 6.89, 27.686], [0.377, 4.906, 27.741]]}}], "notes_on_the_results": {"notes": ["in cell 1 the two interfaces together are rich in the semiconductor's anions, as the search could choose among a face's endings and add atoms; a real contact with fewer to draw on could have another barrier", "the search could add or remove atoms at the chemical potentials given, as if from a reservoir, and the interface energy includes what that gained; had the two crystals been their only source, with pure elements left over, the same cells would give 0.72 J/m², or less if those elements reacted in turn", "the calculated gap is 0.2 to 0.4 eV narrower than the measured one"]}, "run_times": ["structure search with the learned potential PET-MAD, 3 runs (95 to 169 atoms): 535 to 936 s each on 16 vCPUs (AMD EPYC, Intel Xeon).", "r²SCAN relaxation in our DFT code, 2 runs (110 to 169 atoms): 300 to 387 s each on 16 vCPUs (Intel Xeon).", "r²SCAN single point in our DFT code (110 atoms): 413 s on 16 vCPUs (AMD EPYC).", "r²SCAN single point in our DFT code (169 atoms): 184 s on 60 vCPUs (Intel Xeon)."]}